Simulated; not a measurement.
{"formula": "Hf3Rh2Cu", "space_group": "P4/mmm", "property": "plasma frequency and Fermi velocity", "method": {"name": "r²SCAN", "program": "The DFT code and BoltzTraP2 26.3.1", "known_error": "In our tests on 28 metals, its plasma frequencies missed the measured ones by 13% in the median and were mostly too high, most of all in the magnets Fe and FeSn, at 1.7 and 2.6 times the measured."}, "notes": ["BoltzTraP2 interpolated the bands from 1200 irreducible k-points. The sums over the Fermi surface are at 300 K, without spin–orbit coupling. The plasma frequency is Drude's, unscreened. All electrons are taken to have one mean free path λ, which isn't calculated. Correlations that make electrons heavier are left out."], "structure": {"cell": {"a": 3.263, "c": 9.606}, "sites": [["Hf", "1a", 0, 0, 0], ["Hf", "2g", 0, 0, 0.3346], ["Rh", "2h", 0.5, 0.5, 0.1664], ["Cu", "1d", 0.5, 0.5, 0.5]], "relaxed_in": "r²SCAN", "starting_structure": "a calculated one from the Alexandria database"}, "values": {"plasma_frequency_eV": 4.66, "rms_fermi_velocity_1e5_m_per_s": 4.52, "resistivity_times_mean_free_path_1e-16_ohm_m2": 11.1, "lowest_plasma_frequency_eV": 2.34, "highest_plasma_frequency_eV": 5.46, "resistivity_times_mean_free_path_along_best_axis_1e-16_ohm_m2": 8.11, "resistivity_times_mean_free_path_along_worst_axis_1e-16_ohm_m2": 43.0}, "ground_state": {"method": "r²SCAN", "program": "dft", "energy_above_hull_meV_per_atom": 52, "magnetic_order": "none"}, "notes_on_the_results": {"notes": ["The plasma frequency is 5.46 eV in the ab plane and 2.34 along c, with a root mean square of 4.66. On their own k-mesh, these sums have 0.69 states per eV and atom at the Fermi level.", "The resistivity times λ is 8.11 × 10⁻¹⁶ Ω m² in the ab plane and 43.0 along c, with a harmonic mean of 11.1."]}, "run_times": {"this_property": ["r²SCAN single point with band energies, 5 runs (6 atoms, 432 k-points): from 22 s (bands at 84 k-points) to 32 s (bands at 192 k-points) on 4 vCPUs (AMD EPYC), summing to 2.4 min.", "r²SCAN single point with band energies, 2 runs (6 atoms, 432 k-points): 13 s (bands at 480 k-points) and 19 s (bands at 1,200 k-points) on 16 vCPUs (AMD EPYC).", "BoltzTraP2, band interpolation and Boltzmann transport, 4 runs (6 atoms, 6 bands): from 4 s (84 irreducible k-points) to 12 s (1,200 irreducible k-points) on 4 vCPUs (Intel Xeon), summing to 28 s.", "Together these used 20 vCPU-minutes."]}}